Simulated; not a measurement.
{"formula": "LiBiNpS4", "space_group": "Imma", "property": "magnetic ground state among collinear orders", "method": {"name": "r²SCAN+rVV10", "program": "dft", "known_error": "On compounds of Ce, Yb and the actinides in our tests, it told rightly whether a magnet has a net moment or is an antiferromagnet in 29 of 41, and gave moments to 30 of 43 that have no magnetic order."}, "notes": ["The moments are spins alone, and a site's is that within a sphere whose radius is about 0.4 of its atom's shortest bond.", "A label such as S1 counts that element's sites, in the structure's order.", "The values with spin–orbit coupling rest on a further run, with no atom moved and the spins started along c. All the others leave it out. A small change in an actinide's spin doesn't show that the coupling matters little.", "A partly filled 5f shell has several states in r²SCAN, and a calculation can end in one that is up to 0.1 eV per atom above the lowest, with another gap and another ranking of the magnetic orders.", "The moments on neptunium are the spins alone, without the orbital moment, which opposes the spin and is usually as large or larger. The real moments on neptunium, and their order, may be quite different, or they may vanish.", "The fillings of the 5f orbitals in these states weren't compared, so some of the difference between them may not be a coupling of the spins.", "r²SCAN puts the filled 5f levels of neptunium too high and the empty ones too low, so the real gap may be much wider than r²SCAN's."], "caution": "Some of these results are doubtful; see the notes after them.", "values": {"magnetic_order": "antiferromagnetic", "kind_of_order_is_decided_in_this_method": true, "net_moment_μB_per_formula_unit": 0.0, "site_moments_μB": {"Np": [2.93, -2.93], "S1": [0.04, -0.04], "S2": [0.05, -0.05]}, "with_spin_orbit": {"sizes_of_spin_moments_μB": {"Np": 2.79}}, "without_it_on_the_same_k_points": {"sizes_of_spin_moments_μB": {"Np": 2.93}}, "list_of_orders": [{"order": "the ground state's order (spins opposed in none of the Np–Np pairs at 4.02 Å and half at 6.87 Å)", "energy_meV_per_magnetic_atom": -124}, {"order": "spins opposed in all of the Np–Np pairs at 4.02 Å and half at 6.87 Å", "energy_meV_per_magnetic_atom": -116}, {"order": "spins opposed in none of the Np–Np pairs at 4.02 Å and all at 6.87 Å", "energy_meV_per_magnetic_atom": -1.1}, {"order": "parallel spins", "energy_meV_per_magnetic_atom": 0}]}, "structure": {"cell": {"a": 7.908, "b": 8.015, "c": 11.289}, "sites": [["Li", "4e", 0, 0.25, 0.6274], ["Bi", "4c", 0.25, 0.25, 0.25], ["Np", "4a", 0, 0, 0], ["S", "8h", 0, 0.0019, 0.2367], ["S", "8i", 0.2328, 0.25, 0.0015]], "relaxed_in": "r²SCAN+rVV10", "starting_structure": "a calculated one from the Alexandria database"}, "ground_state": {"method": "r²SCAN+rVV10", "program": "dft", "energy_above_hull_meV_per_atom": 21}, "notes_on_the_results": {"notes": ["By their coarse meshes of k-points, the list's energies can be several meV off.", "Spins are parallel out to 4.01 Å, and opposed in half of the Np–Np pairs at 6.89 Å and in all at 7.91 Å. The spins form alternating (101) layers, 6.5 Å apart.", "This is the lowest state found from eight collinear starts. The list's distances and energies, per Np, are from rougher runs with fewer k-points, on the structure relaxed from parallel spins. With the two compared states relaxed and with the full k-points, this state lies 125 meV per Np below parallel spins. The list leaves out further states, from +6.6 up."]}}